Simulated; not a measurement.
{"conductor": "Ag (fcc)", "space_group": "Fm-3m (225)", "shape": "a free-standing (111) film", "atoms_in_the_bare_cut's_repeat": "Ag5", "cover_on_the_upper_face": "F", "nominal_thickness_nm_at_r²SCAN's_lattice": 1.19, "series": ["The (111) films of Ag (fcc), with F on the upper face", "Covers on the 1.19 nm (111) film of Ag (fcc)"], "about": "The ballistic conductance counts the channels that are open along the current, with the atoms at rest. It's the most that this perfect periodic structure could pass, with ideal contacts, and isn't a resistivity: a real line conducts far less once it's longer than a mean free path, and roughness can scatter its surface's states most.", "method": "Plane-wave PAW DFT in VASP, in r²SCAN, PBEsol and RPBE, at 450 eV, with the datasets F and Ag, about 13 Å of vacuum and no dipole correction. The structure is r²SCAN's, and in PBEsol and RPBE it's scaled evenly to that method's own bulk volume, without being relaxed again. The self-consistent run, which gives the work function, has a Gaussian smearing of 0.06 eV, and k-points that span 96 Å or more. In its fixed potential we took the bands and their slopes at 1088 k-points in r²SCAN, on a mesh that is 3 times as fine near the Fermi level. Our own script then continued each level linearly across its cell of that mesh, found the chemical potential at 300 K, and averaged the number of open channels over the electrons' energies. The bulk's values are calculated likewise, along the same direction. The nominal thickness is that of a layer that holds the conductor's atoms at the bulk's mean volume for an atom. The adsorption energy is over the bare film and half of a molecule of F2, at 0 K and with no zero-point energy, so a negative one binds. 1 fΩ m² is 10⁻¹⁵ Ω m², and one quantum is 77.5 µS.", "structure_found_by": "It's a flat cut through the crystal. It keeps r²SCAN's bulk lattice along its plane, in the shortest repeat. PBEsol relaxed all its atoms, both as cut and from a shaken start with no symmetry. The shaken one ended no lower, to within 4 meV, so r²SCAN then relaxed the other. Longer repeats and other packings weren't searched, so it needn't be the lowest form, and a real film might reconstruct or break up. One F atom in each 2 of those repeats was then set on the upper face at 6 places in turn, and the whole film was shaken and relaxed in PBEsol. Those ended up to 0.04 eV apart, and r²SCAN relaxed the lowest, in any symmetry that it nearly had and that cost it no energy. It did the same for the next that was over 0.02 eV higher, and this is the lower of the two. Other coverages, other orders and starts beneath the face weren't tried. The cover has one atom in every 2 repeats of the bare film, or 6.9 per nm². It's perfectly ordered, so it changes the bands but scatters nothing. Its atoms lie 2.9 Å apart, in rows that are 5.0 Å apart and run at 60° to [10-1] and 30° to [1-21]. r²SCAN's relaxation has 0.1 eV of smearing, and k-points that span 40 Å or more. With those it also tried a start with parallel moments and one with mixed signs. No moment of 0.1 μB stayed that lowers the cell by 3 meV, so the final runs start with no spin.", "tests": "Our sums gave free electrons' exact conductance within 1% in one, two and three dimensions, but they can miscount at a node or a small gap, usually upwards, unless the mesh there is very fine. Several metals' bulk conductances are within about 1% of those that a second code, our DFT code, gave by another method, and CoSi's and CuAl2's within 3%. A finer mesh moved most tested bulks' by at most about 1%. In seven films, of Cu, Ru, Mo, NiAl, MoP, CoSi and NbAs, a cutoff of 600 eV, 5 Å more vacuum, denser k-points or a finer mesh for the bands moved r²SCAN's conductance by at most 1.1%, its excess energy by 0.4% and its work function by 0.03 eV (0.7%). ", "lab_check": "The conductance hasn't been checked against measurements. The work functions missed our check, on 24 clean faces of ten elements, in films of 1.5 nm or more, against Derry, Kern and Worth's recommended values (as arXiv:1902.07811 quotes them). On average r²SCAN's were 0.28 eV (5.9%) off, PBEsol's 0.20 eV (4.2%) and RPBE's 0.41 eV (8.7%), mostly too low, where our mark was 5%. Their changes between faces were 38 to 43% off, against a mark of 35%, though about 89% had the right sign.", "results": {"r²SCAN": {"ballistic_conductance_along": {"[10-1]": {"in_quanta_of_2e2_over_h_per_nm_of_width": 10.0, "per_area_of_the_cross_section_per_fOhm_m2": 0.654, "the_bulk's_per_fOhm_m2": 0.907, "over_the_bulk's": 0.72, "over_the_bare_film's": 0.702, "quanta_with_the_chemical_potential_shifted_by_eV": {"-0.2": 9.91, "-0.1": 9.85, "+0.1": 10.1, "+0.2": 9.9}, "conductivity_over_the_bulk's_if_all_states_had_one_lifetime": 0.564}, "[1-21]": {"in_quanta_of_2e2_over_h_per_nm_of_width": 11.0, "per_area_of_the_cross_section_per_fOhm_m2": 0.719, "the_bulk's_per_fOhm_m2": 0.868, "over_the_bulk's": 0.829, "over_the_bare_film's": 0.821, "quanta_with_the_chemical_potential_shifted_by_eV": {"-0.2": 11.1, "-0.1": 11.0, "+0.1": 11.3, "+0.2": 11.2}, "conductivity_over_the_bulk's_if_all_states_had_one_lifetime": 0.667}}, "density_of_states_at_the_chemical_potential_per_eV_and_atom_of_the_conductor": 0.27, "the_bulk's_density_of_states": 0.258, "mean_of_the_two_faces'_work_functions_eV": 5.51, "adsorption_energy_eV_per_atom": -2.69}, "PBEsol": {"lengths_scaled_by": 0.9872, "ballistic_conductance_along": {"[10-1]": {"in_quanta_of_2e2_over_h_per_nm_of_width": 9.74, "per_area_of_the_cross_section_per_fOhm_m2": 0.645, "the_bulk's_per_fOhm_m2": 0.925, "over_the_bulk's": 0.697, "over_the_bare_film's": 0.692, "quanta_with_the_chemical_potential_shifted_by_eV": {"-0.2": 10.1, "-0.1": 9.81, "+0.1": 9.51, "+0.2": 9.88}, "conductivity_over_the_bulk's_if_all_states_had_one_lifetime": 0.519}, "[1-21]": {"in_quanta_of_2e2_over_h_per_nm_of_width": 10.4, "per_area_of_the_cross_section_per_fOhm_m2": 0.69, "the_bulk's_per_fOhm_m2": 0.886, "over_the_bulk's": 0.779, "over_the_bare_film's": 0.794, "quanta_with_the_chemical_potential_shifted_by_eV": {"-0.2": 11.4, "-0.1": 10.8, "+0.1": 10.5, "+0.2": 11.2}, "conductivity_over_the_bulk's_if_all_states_had_one_lifetime": 0.585}}, "density_of_states_at_the_chemical_potential_per_eV_and_atom_of_the_conductor": 0.302, "the_bulk's_density_of_states": 0.262, "mean_of_the_two_faces'_work_functions_eV": 5.56, "adsorption_energy_eV_per_atom": -2.37}, "RPBE": {"lengths_scaled_by": 1.0253, "ballistic_conductance_along": {"[10-1]": {"in_quanta_of_2e2_over_h_per_nm_of_width": 9.73, "per_area_of_the_cross_section_per_fOhm_m2": 0.621, "the_bulk's_per_fOhm_m2": 0.867, "over_the_bulk's": 0.716, "over_the_bare_film's": 0.698, "quanta_with_the_chemical_potential_shifted_by_eV": {"-0.2": 9.76, "-0.1": 9.75, "+0.1": 10.1, "+0.2": 9.74}, "conductivity_over_the_bulk's_if_all_states_had_one_lifetime": 0.583}, "[1-21]": {"in_quanta_of_2e2_over_h_per_nm_of_width": 10.9, "per_area_of_the_cross_section_per_fOhm_m2": 0.693, "the_bulk's_per_fOhm_m2": 0.829, "over_the_bulk's": 0.836, "over_the_bare_film's": 0.82, "quanta_with_the_chemical_potential_shifted_by_eV": {"-0.2": 10.8, "-0.1": 10.9, "+0.1": 11.3, "+0.2": 10.6}, "conductivity_over_the_bulk's_if_all_states_had_one_lifetime": 0.702}}, "density_of_states_at_the_chemical_potential_per_eV_and_atom_of_the_conductor": 0.276, "the_bulk's_density_of_states": 0.284, "mean_of_the_two_faces'_work_functions_eV": 5.36, "adsorption_energy_eV_per_atom": -2.22}}, "agreement_on_the_conductance_per_area": {"[10-1]": {"range_across_methods_as_percent_of_their_mean": 5, "it_is": "below the bulk's in every method"}, "[1-21]": {"range_across_methods_as_percent_of_their_mean": 4, "it_is": "below the bulk's in every method"}}, "inside_the_film": {"about": "In r²SCAN. The shares of the conductance along [10-1] weigh each state by its projections on the atoms' spheres, which favour d orbitals.", "layers": 5, "spacings_of_the_top_layers_in_the_bulk_and_here_A": [[2.37, 2.329], [2.37, 2.374], [2.37, 2.368]], "the_cover": {"atoms_per_nm2": 6.9, "height_over_the_conductor's_highest_atom_A": 1.43, "bonds_within_1.25_times_its_shortest_A": {"Ag": [2.19, 2.29, 2.29]}, "percent_of_the_conductance": 3.1}, "percent_of_the_conductance_by_layer_from_the_top": [["Ag2", 14.5], ["Ag2", 19.7], ["Ag2", 21.2], ["Ag2", 21.1], ["Ag2", 20.4]]}, "structure_in_r²SCAN": {"repeat_A": [[4.3541, 2.5138, 0.0], [-1.4514, 2.5138, 0.0]], "currents'_directions": {"[10-1]": [1.0, 0.0, 0.0], "[1-21]": [0.0, -1.0, 0.0]}, "atoms_A": [["Ag", 1.597, 0.921, 7.552], ["Ag", 0.137, 0.078, 9.91], ["Ag", 3.021, 1.743, 12.277], ["Ag", 1.568, 0.904, 14.674], ["Ag", 0.168, 0.096, 16.944], ["Ag", 3.046, 3.434, 7.544], ["Ag", 1.59, 2.593, 9.905], ["Ag", 4.484, 4.264, 12.273], ["Ag", 3.015, 3.415, 14.625], ["Ag", 1.512, 2.548, 17.012], ["F", -1.212, -0.701, 18.447]]}, "run_times": ["r²SCAN relaxation of a bulk crystal, in VASP (1 atoms): 16 s on 16 vCPUs (Intel Xeon).", "r²SCAN bands of a bulk crystal, in VASP (1 atoms): 154 s on 16 vCPUs (AMD EPYC).", "PBEsol relaxation of a bulk crystal, in VASP, 2 runs (1 atoms): 5 to 8 s each on 16 vCPUs (Intel Xeon).", "PBEsol bands of a bulk crystal, in VASP (1 atoms): 69 s on 16 vCPUs (AMD EPYC).", "RPBE relaxation of a bulk crystal, in VASP, 2 runs (1 atoms): 6 to 12 s each on 16 vCPUs (Intel Xeon).", "RPBE bands of a bulk crystal, in VASP (1 atoms): 113 s on 16 vCPUs (Intel Xeon).", "PBEsol relaxation of a film, in VASP, 10 runs (5 to 11 atoms): 58 to 1,480 s each on 16 vCPUs (AMD EPYC, Intel Xeon).", "r²SCAN relaxation of a film, in VASP, 3 runs (5 to 11 atoms): 135 to 696 s each on 16 vCPUs (AMD EPYC).", "r²SCAN single point of a film, in VASP, 7 runs (5 to 11 atoms): 100 to 431 s each on 16 vCPUs (AMD EPYC, Intel Xeon).", "r²SCAN bands of a film, in VASP, 2 runs (5 to 11 atoms): 1,050 to 6,336 s each on 16 vCPUs (AMD EPYC, Intel Xeon).", "r²SCAN single point of a bulk crystal, in VASP (1 atoms): 225 s on 16 vCPUs (Intel Xeon).", "PBEsol bands of a film, in VASP, 2 runs (5 to 11 atoms): 706 to 2,901 s each on 16 vCPUs (AMD EPYC, Intel Xeon).", "PBEsol single point of a bulk crystal, in VASP (1 atoms): 108 s on 16 vCPUs (AMD EPYC).", "RPBE bands of a film, in VASP, 2 runs (5 to 11 atoms): 696 to 4,653 s each on 16 vCPUs (AMD EPYC, Intel Xeon).", "RPBE single point of a bulk crystal, in VASP (1 atoms): 124 s on 16 vCPUs (AMD EPYC).", "r²SCAN relaxation of a molecule, in VASP, 2 runs (2 atoms): 22 to 31 s each on 16 vCPUs (AMD EPYC).", "r²SCAN single point of a molecule, in VASP (2 atoms): 42 s on 16 vCPUs (AMD EPYC).", "PBEsol single point of a film, in VASP (5 atoms): 148 s on 16 vCPUs (AMD EPYC).", "PBEsol relaxation of a molecule, in VASP, 2 runs (2 atoms): 6 to 47 s each on 16 vCPUs (AMD EPYC).", "PBEsol single point of a molecule, in VASP (2 atoms): 12 s on 16 vCPUs (AMD EPYC).", "RPBE single point of a film, in VASP (5 atoms): 232 s on 16 vCPUs (AMD EPYC).", "RPBE relaxation of a molecule, in VASP, 2 runs (2 atoms): 8 to 17 s each on 16 vCPUs (AMD EPYC).", "RPBE single point of a molecule, in VASP (2 atoms): 12 s on 16 vCPUs (AMD EPYC)."]}